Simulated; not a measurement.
{"formula": "Ti6RuBi2", "space_group": "P-62m", "property": "orbital make-up of the electronic states", "method": {"name": "r²SCAN, with Löwdin's projections of the states", "program": "our DFT code", "known_error": "In our tests on 61 crystals, our DFT code and VASP agreed within 0.05 eV on a centre and 1 point on a share nine times in ten, but another choice of orbitals often changes a share by 10 to 60% of itself, and typically moves a centre by 0.1 eV, or by 0.3 for an early metal's d and 0.7 for a metal's p."}, "notes": ["Our DFT code projects the states on free atoms' orbitals, made orthogonal by Löwdin's method, and our own script averages over energy, so counts and shares are approximate.", "A shell's centre is the mean energy of the middle 80% of its filled states, over all its element's atoms, and its marks are the means around their 10% and 90% points. Its count includes its share of the bonds, so a formally empty shell has one too.", "Energies are from the Fermi level, and states are counted down to −12 eV, or −17 for Ti 3d, Bi 6s and Bi 6p. A shell may have gaps between its marks, so its centre is a mean and needn't be a level. Weight in a distant band can pull a mark far out, and the centre too.", "Densities of states are of both spins, and are converged to about 5%, except beside narrow peaks and in dips. Those at the Fermi level are averaged over about 0.1 eV, so beside a steep edge they take in its tail.", "The rest of the states lies in shells that aren't named, such as most elements' outer s, or in no orbital, as between the atoms. Most metals' empty p shells aren't projected on, so their neighbours' counts and shares take in part of that weight.", "These states are calculated without spin–orbit coupling, which would split Bi 6p."], "caution": "The crystal's structure or ground state is in some doubt; see the notes after the results.", "structure": {"cell": {"a": 7.499, "c": 3.47}, "sites": [["Ti", "3f", 0.3836, 0, 0], ["Ti", "3g", 0.7577, 0, 0.5], ["Ru", "1a", 0, 0, 0], ["Bi", "2d", "1/3", "2/3", 0.5]], "relaxed_in": "r²SCAN", "starting_structure": "a calculated one from the Open Quantum Materials Database"}, "values": {"filled_shells": {"Ti 3d": {"electrons_per_atom": 2.9, "centre_eV": -1.49, "lower_mark_eV": -3.8, "upper_mark_eV": -0.2}, "Ru 4d": {"electrons_per_atom": 7.4, "centre_eV": -2.96, "lower_mark_eV": -3.8, "upper_mark_eV": -1.7}, "Bi 6s": {"electrons_per_atom": 1.6, "centre_eV": -11.99, "lower_mark_eV": -12.8, "upper_mark_eV": -9.0}, "Bi 6p": {"electrons_per_atom": 3.8, "centre_eV": -3.79, "lower_mark_eV": -5.5, "upper_mark_eV": -1.7}}, "states_at_the_fermi_level_per_eV_per_atom": 0.71, "mean_states_per_eV_per_atom_in_ranges_from_the_fermi_level": {"−1.5 to 0 eV": 1.03, "−0.3 to 0 eV": 1.03, "0 to 0.3 eV": 0.87, "0 to 1.5 eV": 1.2}, "shares_at_the_fermi_level_percent": {"Ti 3d": 83, "Ru 4d": 8, "Bi 6p": 2, "the rest": 8}, "states_at_the_fermi_level_per_eV_per_atom_of_its_element": {"Ti 3d": 0.88, "Ru 4d": 0.5, "Bi 6s": 0.004, "Bi 6p": 0.059}}, "ground_state": {"method": "r²SCAN", "program": "our DFT code", "energy_above_hull_meV_per_atom": 116, "magnetic_order": "antiferromagnetic"}, "notes_on_the_results": {"notes": ["Within 1.5 eV of the Fermi level the density of states, per eV and atom and averaged over about 0.1 eV, is highest (1.81) at +1.20 eV. Within 1.5 eV of the Fermi level it is lowest (0.58) at the lower end of that range.", "The remaining notes are on the crystal's structure and ground state.", "Only some starts reach its moments, and DFT often gives such a metal moments that the real one lacks, so this one's may not be real."]}, "run_times": {"this_property": ["Our DFT code, r²SCAN single point with density of states (18 atoms, 180 k-points, 10×10×10 k-mesh for the density of states, spin-polarised): 2.7 min on 16 vCPUs (AMD EPYC)."]}}